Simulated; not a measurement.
{"formula": "C6H8BaN6O8", "space_group": "P-1", "property": "orbital make-up of the electronic states", "method": {"name": "r²SCAN+rVV10, with Löwdin's projections of the states", "program": "our DFT code", "known_error": "In our tests on 61 crystals, our DFT code and VASP agreed within 0.05 eV on a centre and 1 point on a share nine times in ten, but another choice of orbitals often changes a share by 10 to 60% of itself, and typically moves a centre by 0.1 eV, or by 0.3 for an early metal's d and 0.7 for a metal's p."}, "notes": ["Our DFT code projects the states on free atoms' orbitals, made orthogonal by Löwdin's method, and our own script averages over energy, so counts and shares are approximate.", "A shell's centre is the mean energy of the middle 80% of its filled states, over all its element's atoms, and its marks are the means around their 10% and 90% points. Its count includes its share of the bonds, so a formally empty shell has one too.", "Energies are from the valence-band top, and states are counted down to −12 eV, or −17 for Ba 5p. A shell may have gaps between its marks, so its centre is a mean and needn't be a level. Weight in a distant band can pull a mark far out, and the centre too.", "The shares of the highest filled and the lowest empty state are means over any states that are degenerate with them. Those within 0.3 eV can differ, since a flatter band nearby can outweigh that state.", "The rest of the states lies in shells that aren't named, such as most elements' outer s, or in no orbital, as between the atoms. Most metals' empty p shells aren't projected on, so their neighbours' counts and shares take in part of that weight.", "The empty d shell of Ba is projected on for the shares, and not for the counts.", "The d shell of Ba is wide enough to take in part of the neighbours' states, so its weight in the filled states can be too high.", "These states are calculated without spin–orbit coupling, which would split Ba 5p.", "The remaining notes are on the crystal's structure and ground state.", "The gap in r²SCAN+rVV10 is typically 20 to 30% too narrow, by our tests."], "caution": "Some of these results are doubtful; see the notes after them.", "structure": {"cell": {"a": 7.079, "b": 8.578, "c": 9.364, "alpha": 84.45, "beta": 81.58, "gamma": 80.26}, "sites": [["Ba", "2i", 0.1151, 0.2337, 0.5013], ["C", "2i", 0.0578, 0.6924, 0.8119], ["C", "2i", 0.1913, 0.0777, 0.8297], ["C", "2i", 0.2487, 0.517, 0.9714], ["C", "2i", 0.2812, 0.4865, 0.7147], ["C", "2i", 0.3633, 0.887, 0.9901], ["C", "2i", 0.4218, 0.8796, 0.7287], ["O", "2i", 0.0659, 0.1982, 0.8173], ["O", "2i", 0.0712, 0.1896, 0.2007], ["O", "2i", 0.1894, 0.5419, 0.3757], ["O", "2i", 0.2338, 0.9081, 0.4155], ["O", "2i", 0.2942, 0.472, 0.0933], ["O", "2i", 0.3646, 0.4049, 0.6149], ["O", "2i", 0.3959, 0.8334, 0.1131], ["O", "2i", 0.489, 0.1938, 0.375], ["N", "2i", 0.1103, 0.6439, 0.9484], ["N", "2i", 0.1442, 0.6136, 0.6974], ["N", "2i", 0.2265, 0.0153, 0.9671], ["N", "2i", 0.2883, 0.0086, 0.7128], ["N", "2i", 0.3328, 0.4424, 0.8521], ["N", "2i", 0.4612, 0.8232, 0.8676], ["H", "2i", 0.0424, 0.7055, 0.0374], ["H", "2i", 0.1599, 0.0759, 0.0566], ["H", "2i", 0.2275, 0.5384, 0.2715], ["H", "2i", 0.2822, 0.8857, 0.3156], ["H", "2i", 0.3067, 0.5342, 0.4203], ["H", "2i", 0.3388, 0.8632, 0.4716], ["H", "2i", 0.4371, 0.3443, 0.8637], ["H", "2i", 0.4393, 0.2782, 0.1217]], "relaxed_in": "r²SCAN+rVV10", "starting_structure": "a calculated one from the Materials Project"}, "values": {"filled_shells": {"Ba 5p": {"electrons_per_atom": 6.0, "centre_eV": -9.67, "lower_mark_eV": -9.8, "upper_mark_eV": -8.2}, "C 2p": {"electrons_per_atom": 1.8, "centre_eV": -6.33, "lower_mark_eV": -10.3, "upper_mark_eV": -3.8}, "O 2p": {"electrons_per_atom": 4.8, "centre_eV": -2.8, "lower_mark_eV": -6.7, "upper_mark_eV": -0.4}, "N 2p": {"electrons_per_atom": 4.0, "centre_eV": -4.76, "lower_mark_eV": -10.6, "upper_mark_eV": -0.4}, "H 1s": {"electrons_per_atom": 0.4, "centre_eV": -7.17, "lower_mark_eV": -9.6, "upper_mark_eV": -4.4}}, "shares_within_0.3_eV_of_the_valence_band_top_percent": {"O 2p": 63, "N 2p": 33, "C 2p": 1, "the rest": 2}, "shares_within_0.3_eV_of_the_conduction_band_bottom_percent": {"C 2p": 54, "O 2p": 23, "N 2p": 15, "Ba 5d": 2, "the rest": 6}, "shares_of_the_highest_filled_state_percent": {"O 2p": 57, "N 2p": 40, "C 2p": 1, "the rest": 2}, "shares_of_the_lowest_empty_state_percent": {"C 2p": 55, "O 2p": 23, "N 2p": 13, "Ba 5d": 2, "H 1s": 1, "the rest": 6}}, "ground_state": {"method": "r²SCAN+rVV10", "program": "our DFT code", "energy_above_hull_meV_per_atom": 9, "magnetic_order": "none"}, "notes_on_the_results": {"notes": ["What a shell has below the lowest energy that is counted, as in the 2s bands of N, O and F, is left out, so its count can be short. That limit may run through a band here, so the marks and centres of C 2p and N 2p may depend on it.", "The highest energy at which Ba 5p holds most of the states is −9.57 eV, and the next band begins 0.40 eV above that."]}, "run_times": {"this_property": ["Our DFT code, r²SCAN+rVV10 single point with density of states, 2 runs (58 atoms, 36 k-points, 336-point k-mesh for the density of states): 2.8 to 4.7 min each on 16 vCPUs.", "Of these, the runs added for the analysis of the shells (methods run: r²SCAN+rVV10) used 75 vCPU-minutes.", "Of these, the runs added for the analysis of the band edges (methods run: r²SCAN+rVV10) used 44 vCPU-minutes.", "A calculation may also rest on runs that weren't added for it."]}}